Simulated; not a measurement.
{"formula": "RbSn2(PO4)3", "space_group": "R-3", "property": "point defect", "of": {"defect": "Yb on Sn's site", "site_is_one_of": [["Sn", "6c", 0, 0, 0.1493], ["Sn", "6c", 0, 0, 0.3443]]}, "method": {"name": "r²SCAN supercell at one k-point, searched from several starting structures in PBEsol, corrected for its size, and set against HSE06's band edges", "program": "VASP 6.6.1, with our DFT code for the band edges and the permittivity, and pydefect 0.10.1 for the correction", "known_error": "Levels of a 4f shell weren't checked against measurement, but in r²SCAN Eu's lay 1.1 and 2.9 eV nearer the valence band, in two crystals, than an empirical model of spectra puts them; formation energies were 0.5 eV off for Schottky and Frenkel pairs, nearly all in halides, and a like calculation of neutral oxygen vacancies was 0.8 eV off."}, "notes": ["Each charge's spin was chosen at a k-point that splits degenerate levels, and in PBEsol unless another came close there, so a higher one may be the true one. Only the nearest neighbours are listed, so longer bonds may be left out.", "The remaining notes are on the crystal's structure and ground state.", "The gap in r²SCAN is typically 20 to 30% too narrow, by our tests."], "caution": "Some of these results are doubtful; see the notes after them.", "values": {"stable_charges": null, "transition_levels": null, "formation_energy_with_fermi_level_at_valence_band_top_eV": null, "formation_energy_with_fermi_level_in_mid_gap_eV": null}, "structure": {"cell": {"a": 8.332, "c": 24.115}, "sites": [["Rb", "3a", 0, 0, 0], ["Rb", "3b", 0, 0, 0.5], ["Sn", "6c", 0, 0, 0.1493], ["Sn", "6c", 0, 0, 0.3443], ["P", "18f", 0.0017, 0.2894, 0.2505], ["O", "18f", 0.0299, 0.8265, 0.0955], ["O", "18f", 0.0392, 0.2174, 0.1965], ["O", "18f", 0.0743, 0.8557, 0.3964], ["O", "18f", 0.0896, 0.8593, 0.7042]], "relaxed_in": "r²SCAN", "starting_structure": "a measured one from the Crystallography Open Database"}, "ground_state": {"method": "r²SCAN", "program": "our DFT code", "energy_above_hull_meV_per_atom": 0, "magnetic_order": "none"}, "notes_on_the_results": {"notes": ["Charges from +2 to −2 were calculated, in a supercell of 108 atoms whose images lie 9.4 Å apart. There, at one mean-value k-point, away from Γ, VASP relaxed 18 defect structures with PBEsol, and then, with r²SCAN, the best at each charge that the defect held. A relaxation stops, often at its first step in the second functional, once it is predicted to gain under 4 meV more in the first or 8 meV in the second, and that gain is counted. One that runs out of steps may have up to 50 meV left. The size correction (after Kumagai and Oba) uses a static permittivity of 6.7.", "The band edges are HSE06's, by our DFT code, 5.7 eV apart. Aligned by the mean electrostatic potential, HSE06's valence-band top lies 0.86 eV below r²SCAN's, and its conduction-band bottom 0.28 eV above r²SCAN's, whose gap is 4.56 eV with the supercell's settings. These values leave out spin–orbit coupling, which hardly changes the ground state's gap. Unless it is said below, a deep level stays put while those edges move, so its depth changes by that edge's shift.", "The defect's levels aren't settled, since at a charge of +2, +1, 0 and −2 a run didn't finish or didn't settle.", "The study goes on without counting those runs of the defect, so none of the numbers below is settled. That leaves no calculated state at a charge of +1 and −2, though one there may be stable. It may lie far lower, so any formation energy below may be far too high, and any charge beyond those that were calculated is a guess. As the Fermi level rises through the gap, the defect's charge goes from 0 to −1. (0/−1) lies 1.59 eV above the valence-band top and 4.12 eV below the conduction-band bottom. But one of the defect's orbitals is on the border between those that move with their band edge and those that don't, which leaves its donor level and its deepest level unsettled.", "At a charge of −1, with one unpaired electron and 96% of the atoms' spin on one Yb, it has 6 O at 2.15 to 2.22 Å, where Sn had 6 O at 2.02 to 2.05 Å. At a charge of 0, with two unpaired electrons and 56% of the atoms' spin on one Yb, it has 6 O at 2.11 to 2.19 Å, where Sn had 6 O at 2.02 to 2.05 Å.", "Formation energy, not settled: 0.76 eV with the Fermi level in mid-gap (2.02 eV at the valence-band top and −2.09 eV at the conduction-band bottom), under the conditions of growth that favour the defect most, with chemical potentials, counted from the elements at 0 K, of −8.84 eV for Yb and −4.29 eV for Sn, in equilibrium with O₂ gas at 1000 K and 1 bar, solid RbPO₃ from the Materials Project and solid YbPO₄ from the Materials Project. Where the energy is below zero, the defect would form until it had moved the Fermi level.", "At a charge of 0 the defect can capture an electron from the conduction-band bottom, which frees 4.12 eV. Its luminescence isn't settled, since its levels aren't, so these numbers are only for information. The atoms then move, by 1.8 amu^½ Å in mass-weighted distance, and give 0.56 eV to phonons, so the emission peaks at 3.55 eV. Of that relaxation, 0.34 eV is the correction for the cell's size, mostly for the ions' polarisation beyond it. The motion and its forces are only those within the cell. By the forces that set off that motion, the phonons' mean energy is 102 meV, and so the Huang–Rhys factor is 5.5. That makes the band 0.56 eV wide at half its height in the cold, and 0.57 eV at 300 K. The two states' parabolas cross 5.6 eV up, which is the classical barrier to capture without light. Any error in HSE06's gap passes into these energies.", "At a charge of +2, 0 and −2 at least one starting structure didn't settle, or rearranged the whole cell, and is left out. It didn't settle on every site, so a lower one may have been missed. Where Yb has a partly filled d or f shell, its levels are less sure, since r²SCAN misplaces such a shell. At a charge of +2 a state with four unpaired electrons lay lowest in PBEsol, but had some of its charge in a band. So the one that was kept, with no unpaired electrons, may be an excited state, and that charge more stable than it seems. Spin–orbit coupling is left out, though it is strong in the f shell of Yb."]}, "run_times": {"this_property": ["Our DFT code, r²SCAN single point (36 atoms, 25 k-points): 11 s on 4 vCPUs (AMD EPYC).", "Our DFT code, HSE06 single point (36 atoms, 16 k-points): 59 s on 16 vCPUs (AMD EPYC).", "Our DFT code, r²SCAN single point with band energies (36 atoms, 50 k-points, bands at 4 k-points): 9 s on 16 vCPUs (AMD EPYC).", "Our DFT code, r²SCAN DFPT Γ-point phonons, permittivity and Born charges with their ground state (36 atoms, 25 k-points, further k-points of its own for the field's response): 83 s on 16 vCPUs (AMD EPYC).", "pydefect, finite-size charge corrections, 14 runs: 2 to 3 s each on 4 vCPUs (AMD EPYC), summing to 37 s.", "Its runs, timed or not, include those on the perfect crystal, and any on an element, but not those behind its hull of competing phases."]}}